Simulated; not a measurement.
{"formula": "La4AuPTe2", "space_group": "P2/m", "property": "plasma frequency and Fermi velocity", "method": {"name": "r²SCAN+rVV10", "program": "The DFT code and BoltzTraP2 26.3.1", "known_error": "In our tests on 28 metals, its plasma frequencies missed the measured ones by 13% in the median and were mostly too high, most of all in the magnets Fe and FeSn, at 1.7 and 2.6 times the measured."}, "notes": ["BoltzTraP2 interpolated the bands from 612 irreducible k-points. The sums over the Fermi surface are at 300 K, without spin–orbit coupling. The plasma frequency is Drude's, unscreened. All electrons are taken to have one mean free path λ, which isn't calculated. Correlations that make electrons heavier are left out."], "structure": {"cell": {"a": 7.748, "b": 4.364, "c": 7.803, "beta": 108.87}, "sites": [["La", "2m", 0.2696, 0, 0.7754], ["La", "2n", 0.2478, 0.5, 0.2262], ["Au", "1a", 0, 0, 0], ["P", "1e", 0.5, 0.5, 0], ["Te", "1f", 0, 0.5, 0.5], ["Te", "1g", 0.5, 0, 0.5]], "relaxed_in": "r²SCAN+rVV10", "starting_structure": "a calculated one from the Alexandria database"}, "values": {"plasma_frequency_eV": 2.09, "rms_fermi_velocity_1e5_m_per_s": 2.63, "resistivity_times_mean_free_path_1e-16_ohm_m2": 32.4, "lowest_plasma_frequency_eV": 1.81, "highest_plasma_frequency_eV": 2.45, "resistivity_times_mean_free_path_along_best_axis_1e-16_ohm_m2": 24.7, "resistivity_times_mean_free_path_along_worst_axis_1e-16_ohm_m2": 39.5}, "ground_state": {"method": "r²SCAN+rVV10", "program": "dft", "energy_above_hull_meV_per_atom": 62, "magnetic_order": "none"}, "notes_on_the_results": {"notes": ["The plasma frequency is 2.45 eV at 16° from the normal to the ab plane, 1.97 at 16° from a and 1.81 along b, with a root mean square of 2.09. On their own k-mesh, these sums have 0.76 states per eV and atom at the Fermi level.", "The resistivity times λ is 24.7 × 10⁻¹⁶ Ω m² at 19° from the normal to the ab plane, 37.3 at 19° from a and 39.5 along b, with a harmonic mean of 32.4."]}, "run_times": {"this_property": ["r²SCAN+rVV10 single point with band energies, 5 runs (8 atoms, 200 k-points): from 12 s (bands at 91 k-points) to 26 s (bands at 612 k-points) on 16 vCPUs (AMD EPYC), summing to 1.7 min.", "BoltzTraP2, band interpolation and Boltzmann transport, 3 runs (8 atoms, 4 bands): from 2 s (91 irreducible k-points) to 3 s (612 irreducible k-points) on 4 vCPUs (AMD EPYC), summing to 7 s.", "Together these used 27 vCPU-minutes."]}}